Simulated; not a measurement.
{"formula": "La3Al2TiO9", "space_group": "C2/m", "property": "altermagnetism and spin splitting", "method": {"name": "r²SCAN+U (U = 1.4 eV on Ti)", "program": "dft", "known_error": "Its classing of a given order agreed with a second analysis for all 137 antiferromagnets in our tests, so it is as sure as the calculated order and structure."}, "notes": ["The remaining notes are on the crystal's structure and ground state.", "r²SCAN+U can choose the wrong magnetic order, or give one to a crystal that really has none.", "A U can give moments to a compound with one d electron that really has none, as it does the metal SrVO₃, and VO₂, whose ions really pair.", "With a U, an order of the d orbitals can distort a crystal far more than it really does."], "values": {"is_altermagnet": false, "largest_spin_moment_within_a_sphere_μB": 0.63}, "structure": {"cell": {"a": 9.456, "b": 5.38, "c": 6.712, "beta": 90.16}, "sites": [["La", "2a", 0, 0, 0], ["La", "4i", 0.3346, 0, 0.6716], ["Al", "4i", 0.3332, 0, 0.1612], ["Ti", "2c", 0, 0, 0.5], ["O", "2b", 0, 0.5, 0], ["O", "4e", 0.25, 0.25, 0], ["O", "4i", 0.1744, 0, 0.3267], ["O", "8j", 0.0842, 0.2547, 0.6781]], "relaxed_in": "r²SCAN+U (U = 1.4 eV on Ti)", "starting_structure": "a calculated one from the Alexandria database"}, "ground_state": {"method": "r²SCAN+U", "program": "dft", "energy_above_hull_meV_per_atom": 37, "magnetic_order": "antiferromagnetic"}, "notes_on_the_results": {"notes": ["In the calculated order, spins are parallel out to 5.38 Å, and opposed in all of the Ti–Ti pairs at 5.44 Å and in all at 6.71 Å. The real crystal's pattern can be another.", "It isn't an altermagnet, since a translation takes one spin's atoms to the other's, which makes the two spins' bands the same at every k-point. None of the orders that were searched is one.", "The remaining notes are on the crystal's structure and ground state.", "The crystal's relaxation began in space group P-3m1 with 15 atoms in the primitive cell, and didn't keep that symmetry."]}}